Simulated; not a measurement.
{"formula": "Gd2Ni12As7", "space_group": "P-6", "property": "orbital make-up of the electronic states", "method": {"name": "r²SCAN, with Löwdin's projections of the states", "program": "our DFT code", "known_error": "In our tests on 61 crystals, our DFT code and VASP agreed within 0.05 eV on a centre and 1 point on a share nine times in ten, but another choice of orbitals often changes a share by 10 to 60% of itself, and typically moves a centre by 0.1 eV, or by 0.3 for an early metal's d and 0.7 for a metal's p."}, "notes": ["Our DFT code projects the states on free atoms' orbitals, made orthogonal by Löwdin's method, and our own script averages over energy, so counts and shares are approximate.", "A shell's centre is the mean energy of the middle 80% of its filled states, over all its element's atoms, and its marks are the means around their 10% and 90% points. Its count includes its share of the bonds, so a formally empty shell has one too.", "r²SCAN puts Gd's filled 4f states about 3 eV too high, and its empty ones too low.", "Energies are from the Fermi level, and states are counted down to −12 eV, or −17 for Gd 5d, As 4s and As 4p. A shell may have gaps between its marks, so its centre is a mean and needn't be a level. Weight in a distant band can pull a mark far out, and the centre too.", "Densities of states are of both spins, and are converged to about 5%, except beside narrow peaks and in dips. Those at the Fermi level are averaged over about 0.1 eV, so beside a steep edge they take in its tail.", "The rest of the states lies in shells that aren't named, such as most elements' outer s, or in no orbital, as between the atoms. Most metals' empty p shells aren't projected on, so their neighbours' counts and shares take in part of that weight.", "The d shell of Gd is wide enough to take in part of the neighbours' states, so its weight in the filled states and at the Fermi level can be too high.", "These states are calculated without spin–orbit coupling, which would split Gd 4f.", "The remaining notes are on the crystal's structure and ground state.", "r²SCAN can choose the wrong magnetic order in a metal."], "caution": "The crystal's structure or ground state is in some doubt; see the notes after the results.", "values": {"filled_shells": {"Gd 5d": {"electrons_per_atom": 2.5, "centre_eV": null, "lower_mark_eV": null, "upper_mark_eV": -0.4}, "Gd 4f": {"electrons_per_atom": 7.1, "centre_eV": -5.28, "lower_mark_eV": -5.4, "upper_mark_eV": -5.1}, "Ni 3d": {"electrons_per_atom": 8.9, "centre_eV": -2.1, "lower_mark_eV": -4.0, "upper_mark_eV": -0.8}, "As 4s": {"electrons_per_atom": 1.6, "centre_eV": -12.57, "lower_mark_eV": -13.5, "upper_mark_eV": -8.6}, "As 4p": {"electrons_per_atom": 3.8, "centre_eV": -4.98, "lower_mark_eV": -6.9, "upper_mark_eV": -2.0}}, "states_at_the_fermi_level_per_eV_per_atom": 0.51, "mean_states_per_eV_per_atom_in_ranges_from_the_fermi_level": {"−1.5 to 0 eV": 1.04, "−0.3 to 0 eV": 0.76, "0 to 0.3 eV": 0.41, "0 to 1.5 eV": 0.44}, "shares_at_the_fermi_level_percent": {"Ni 3d": 66, "As 4p": 19, "Gd 5d": 9, "As 4s": 2, "Gd 4f": 1, "the rest": 4}, "states_at_the_fermi_level_per_eV_per_atom_of_its_element": {"Gd 5d": 0.46, "Gd 4f": 0.029, "Ni 3d": 0.59, "As 4s": 0.023, "As 4p": 0.29}}, "structure": {"cell": {"a": 9.299, "c": 3.827}, "sites": [["Gd", "1a", 0, 0, 0], ["Gd", "1d", "1/3", "2/3", 0.5], ["Ni", "3j", 0.1027, 0.3912, 0], ["Ni", "3j", 0.3882, 0.2049, 0], ["Ni", "3k", 0.0426, 0.7585, 0.5], ["Ni", "3k", 0.554, 0.1251, 0.5], ["As", "1e", "2/3", "1/3", 0], ["As", "3j", 0.0702, 0.6235, 0], ["As", "3k", 0.2626, 0.0352, 0.5]], "relaxed_in": "r²SCAN", "starting_structure": "a calculated one from the Open Quantum Materials Database"}, "ground_state": {"method": "r²SCAN", "program": "our DFT code", "energy_above_hull_meV_per_atom": 0, "magnetic_order": "ferrimagnetic", "kind_of_order_is_decided_in_this_method": false}, "notes_on_the_results": {"notes": ["Part of Gd 5d lies far down, among the s bands, which pull its lower mark down to −10.0 eV, and can pull its centre too, which comes out at −3.34 eV, so neither is given as a value.", "Within 1.5 eV of the Fermi level the density of states, per eV and atom and averaged over about 0.1 eV, is highest (2.44) at the lower end of that range. Within 1.5 eV of the Fermi level it is lowest (0.34) at the upper end of that range.", "The remaining notes are on the crystal's structure and ground state.", "The magnetic order is undecided, since the lowest states are too close to rank with confidence. Its opposed Gd moments are equal, as in an antiferromagnet, and it counts as ferrimagnetic only because no symmetry relates their sites."]}, "run_times": {"this_property": ["Our DFT code, r²SCAN single point with density of states (21 atoms, 225 k-points, 1,088-point k-mesh for the density of states, spin-polarised): 11 min on 16 vCPUs (Intel Xeon)."]}}